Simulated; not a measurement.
{"formula": "Ag7NbS6", "space_group": "P1", "property": "relaxed structure and formation energy", "method": {"name": "r²SCAN", "program": "dft", "known_error": "On compounds other than oxides and halides in our tests, it missed measured formation enthalpies by 0.06 eV per atom and volumes by 1.6% on average. Its competing phases and elements may have used any of our builds. Put on one zero, their energies agreed within 0.13 meV per atom in nine of ten, but about one magnetic run in fifty ended in another state."}, "notes": ["The hull is built from a list of measured and predicted phases of these elements, in the same method. Most of those were relaxed by a learned potential and then loosely by DFT, which in a few left the potential's cell as it was.", "In our tests the cohesive energies of 22 transition metals missed by 0.4 eV per atom on average, and a compound carries its elements' errors in proportion.", "A label such as Ag1 counts that element's sites, in the structure's order.", "The formation energy is relative to fcc Ag, bcc Nb and orthorhombic S₈.", "r²SCAN puts Cu's and Ag's filled d levels too high, so such a compound's gap is typically 0.6 to 1.1 eV too narrow, and can close."], "caution": "Some of these results are doubtful; see the notes after them.", "values": {"formation_energy_eV_per_atom": -0.34, "energy_above_hull_meV_per_atom": 36, "cohesive_energy_eV_per_atom": 3.5, "band_gap_eV": 0.95, "gap_is_direct": true, "least_direct_gap_eV": 0.95, "density_g_per_cm3": 5.81, "volume_Å3_per_atom": 21.23, "magnetic_order": "none", "dimensions_of_bonding": 3, "is_polar": true, "nearest_neighbours_Å": {"Nb–S": 2.31, "Ag–S": 2.4}, "neighbours": {"Ag1": "4 S (3 at 2.53 to 2.63 and 1 at 2.98 Å) and 3 Ag (1 at 2.91, 1 at 2.95 and 1 at 3.13 Å) [AgS₄, with angles of 81 to 137°]", "Ag2": "5 S (3 at 2.52 to 2.64 and 2 at 3.18 to 3.29 Å), 3 Ag (1 at 2.95, 1 at 3.08 and 1 at 3.13 Å) and 1 Nb at 3.29 Å", "Ag3": "5 S at 2.52 to 3.13 Å, 2 Ag at 3.05 and 3.18 Å and 1 Nb at 3.25 Å [distorted AgS₅ trigonal bipyramid]", "Ag4": "4 S (2 at 2.40 to 2.44 and 2 at 3.31 to 3.34 Å, the nearest two 176° apart), 5 Ag at 2.95 to 3.08 Å and 1 Nb at 3.24 Å [1 more S at 3.58 Å]", "Ag5 and Ag7": "3 S at 2.44 to 2.76 Å, 4 Ag at 2.86 to 3.18 Å and 1 Nb at 2.97 to 3.25 Å", "Ag6": "5 S (4 at 2.60 to 2.86 and 1 at 3.40 Å) and 3 Ag (1 at 2.86, 1 at 2.98 and 1 at 3.07 Å) [distorted AgS₅ trigonal bipyramid]", "Nb": "4 S (3 at 2.31 and 1 at 2.33 Å) and 5 Ag at 2.97 to 3.29 Å [NbS₄ tetrahedron, angles 103 to 118°]", "S1": "5 Ag at 2.48 to 2.62 Å", "S2": "1 Nb at 2.31 Å and 5 Ag (3 at 2.44 to 2.83 and 2 at 3.31 to 3.40 Å)", "S3": "1 Nb at 2.33 Å and 4 Ag (2 at 2.40 to 2.60 and 2 at 2.98 to 3.13 Å)", "S4": "1 Nb at 2.31 Å and 4 Ag (3 at 2.55 to 2.79 and 1 at 3.29 Å)", "S5": "6 Ag at 2.44 to 2.69 Å", "S6": "1 Nb at 2.31 Å and 5 Ag at 2.51 to 3.34 Å"}, "lowest_mixture_of_other_formulas": [{"formula": "Ag3NbS4", "space_group": "P-43m", "share_of_atoms": 0.571, "formation_energy_eV_per_atom": -0.563, "structure_is_by_analogy": true}, {"formula": "Ag2S", "space_group": "Cmcm", "share_of_atoms": 0.429, "formation_energy_eV_per_atom": -0.125, "structure_is_from": "the Materials Project"}], "energy_above_that_mixture_meV_per_atom": 36}, "measured": ["Measured on NbAg7S6 (Pc): volume 20.50 Å³/atom (diffraction)."], "structure": {"cell": {"a": 7.282, "b": 7.412, "c": 7.423, "alpha": 115.79, "beta": 118.73, "gamma": 93.5}, "sites": [["Ag", "1a", 0, 0, 0], ["Ag", "1a", 0.0437, 0.6694, 0.1599], ["Ag", "1a", 0.3225, 0.4971, 0.6529], ["Ag", "1a", 0.528, 0.8174, 0.5908], ["Ag", "1a", 0.6766, 0.1045, 0.1155], ["Ag", "1a", 0.7653, 0.552, 0.3891], ["Ag", "1a", 0.9189, 0.344, 0.6737], ["Nb", "1a", 0.2186, 0.0875, 0.6916], ["S", "1a", -0.0025, 0.3704, 0.2298], ["S", "1a", 0.2823, 0.8986, 0.8816], ["S", "1a", 0.357, 0.04, 0.4554], ["S", "1a", 0.3487, 0.4455, 0.9808], ["S", "1a", 0.7276, 0.6081, 0.7391], ["S", "1a", 0.8357, 0.952, 0.4205]], "relaxed_in": "r²SCAN", "before_relaxation": {"source": "a calculated one from the Alexandria database", "space_group": "P1", "cell": {"a": 7.328, "b": 7.447, "c": 7.521, "alpha": 115.79, "beta": 118.9, "gamma": 92.99}, "sites": [["Ag", "1a", 0, 0, 0], ["Ag", "1a", 0.0324, 0.6674, 0.1646], ["Ag", "1a", 0.3264, 0.4876, 0.6543], ["Ag", "1a", 0.523, 0.818, 0.6011], ["Ag", "1a", 0.6754, 0.1093, 0.1213], ["Ag", "1a", 0.7654, 0.5605, 0.3946], ["Ag", "1a", 0.9292, 0.3501, 0.6811], ["Nb", "1a", 0.2173, 0.0841, 0.692], ["S", "1a", 0.0002, 0.3701, 0.2388], ["S", "1a", 0.2835, 0.8973, 0.8847], ["S", "1a", 0.3491, 0.0313, 0.4504], ["S", "1a", 0.353, 0.4424, 0.9817], ["S", "1a", 0.7303, 0.6082, 0.7435], ["S", "1a", 0.8344, 0.9563, 0.4273]]}}, "notes_on_the_results": {"notes": ["DFT reaches this structure both by itself and after a learned potential has taken the relaxation's first steps. No distortion of lower symmetry was looked for, except any that an order of spins or orbitals brings, so the crystal may be unstable against one.", "Through its 3 to 5 S, each Ag shares edges with 0 to 4 Ag and 0 to 1 Nb, and corners with 10 to 13 Ag (Ag–S–Ag 62 to 164°) and 0 to 2 Nb. Through its 4 S, Nb shares edges with 5 Ag, and corners with 8 Ag.", "Another structure of this formula, one from the Materials Project in space group Cm, lies 4 meV per atom below the crystal, which counts as a tie, and has nearly the same volume.", "Another structure of this formula, one from the Materials Project in space group Pc, lies 6 meV per atom above the crystal.", "No moments survive from a start with parallel spins.", "The band gap is direct, at Γ."]}, "run_times": {"relaxation_and_ground_state": ["The learned potential PET-MAD, first guess at the structure, which DFT may not use (14 atoms): 18 s on 4 vCPUs (AMD EPYC).", "r²SCAN single point, 5 runs (14 atoms): from 14 s (36 k-points, spin-polarised) to 26 s (192 k-points) on 16 vCPUs (AMD EPYC), summing to 96 s.", "r²SCAN relaxation, 2 runs (14 atoms): 15 s (36 k-points, 6 steps) and 29 s (4×4×4 k-mesh, 9 steps) on 16 vCPUs (AMD EPYC).", "r²SCAN single point with band energies, 2 runs (14 atoms, 100 k-points): 15 s (bands at 7 k-points) and 43 s (bands at 258 k-points) on 16 vCPUs (AMD EPYC).", "Together these used 54 vCPU-minutes."]}}